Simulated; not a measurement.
{"formula": "CoS2", "space_group": "Pa-3", "property": "the formation energy and the cohesive energy", "method": {"name": "the RPA on formation and cohesion, starting from the crystal as relaxed in r²SCAN", "program": "VASP 6.6.1", "as_run": ["VASP calculated the energy by the RPA, with exact exchange, on r²SCAN's orbitals, for the structure that r²SCAN relaxed, and moved no atom."], "by_quantity": ["formation energy: RPA; from ferromagnetic hcp Co", "cohesive energy: RPA"], "in_general": "Exact exchange plus correlation in the random-phase approximation (RPA), on r²SCAN's orbitals, for the relaxed crystal, its elements and most free atoms, without vibrations. It takes metals and magnets. In our tests it missed 41 measured formation enthalpies by 0.05 eV per atom on average, and r²SCAN by 0.07. Twelve light insulators' cohesive energies were 0.1 to 0.4 eV per atom below the measurements in Goldzak et al. (2022). VASP gives the exchange and correlation energies. In a second check, our DFT code repeats them for the crystal and most elements, but no free atom. Our own scripts combine and extrapolate runs with several cutoffs, k-meshes, boxes and frozen cores.", "caveats": ["In our two tests on magnetic alloys the RPA was no surer than r²SCAN: both came within 0.02 eV per atom of CoPt's measured formation enthalpy, and bound FePt about 0.1 too strongly.", "The error is judged from the changes with the k-mesh and from tests against a second program. The cohesive energy's error also has an allowance for the free atoms, which is largest, and partly a guess, for an open d shell. Both errors leave out the RPA's own error.", "The ground state's runs didn't search the filling of the open d or f shell, so a state of lower energy, perhaps with a gap, may have been missed.", "The RPA's orbitals, r²SCAN's and not PBEsol's, were chosen here partly because they matched measured energies and volumes slightly better, in tests that may have included this crystal."]}, "notes": ["VASP calculated the energy by the RPA, with exact exchange, on r²SCAN's orbitals, for the structure that r²SCAN relaxed, and moved no atom.", "In our two tests on magnetic alloys the RPA was no surer than r²SCAN: both came within 0.02 eV per atom of CoPt's measured formation enthalpy, and bound FePt about 0.1 too strongly.", "The energy of CoS₂ is raised by an estimated 0.02 eV per atom, in step with its pure elements' when their magnetism is taken from PBEsol's orbitals, which give truer moments.", "Each code has its own such shift, which cancels in a formation energy as far as the atoms keep their elements' moments.", "The error is judged from the changes with the k-mesh and from tests against a second program. The cohesive energy's error also has an allowance for the free atoms, which is largest, and partly a guess, for an open d shell. Both errors leave out the RPA's own error. The calculations went as far as 64 k-points for CoS₂, with reduced cutoffs on the finest mesh."], "structure": {"cell": {"a": 5.527}, "sites": [["Co", "4a", 0, 0, 0], ["S", "8c", 0.3904, 0.3904, 0.3904]], "relaxed_in": "r²SCAN", "starting_structure": "a measured one from the Crystallography Open Database"}, "values": {"formation_energy_by_the_RPA_in_eV_per_atom": "-0.4 (from ferromagnetic hcp Co)", "cohesive_energy_by_the_RPA_in_eV_per_atom": 3.63}, "notes_on_the_results": {"notes": ["Formation energy by the RPA: −0.40 ± 0.04 eV per atom, from ferromagnetic hcp Co (space group P6_3/mmc) and orthorhombic S₈ (space group Fddd), whose energies were found beforehand. r²SCAN makes the moments of metallic Co too large, so the magnetic part of its energy is the RPA's on PBEsol's orbitals, which in VASP raises the metal's energy by 0.09 eV for each Co atom. That form of S is over our size limit for this set-up of the RPA, so its energy is taken as that of rhombohedral S₆ (space group R-3), less the 40 meV per atom by which r²SCAN+rVV10 puts that above it. Solid Co and S are as r²SCAN+rVV10 relaxed them.", "r²SCAN itself gives a formation energy of −0.460 eV per atom, from ferromagnetic fcc Co (space group Fm-3m, lower in r²SCAN than its usual form). From the RPA's forms of the elements it would give about −0.47.", "Cohesive energy by the RPA: 3.63 ± 0.21 eV per atom, from free atoms, without zero-point motion. For comparison, it gives 4.2 ± 0.6 for ferromagnetic hcp Co and 2.73 for orthorhombic S₈, in eV per atom.", "r²SCAN itself gives a cohesive energy of 4.01 eV per atom. On the same structure as the RPA, exact exchange alone gives −1.0 eV per atom, so that without correlation the crystal wouldn't be bound.", "CoS₂ was run with spin, in the magnetic order that it was relaxed in, and r²SCAN's orbitals give it up to 1.1 μB on an atom."], "on_the_method": {"uncertainty_of_the_calculation": {"formation energy": "0.04 eV per atom", "cohesive energy": "0.21 eV per atom"}}}, "run_times": {"this_calculation": ["Choice of k-meshes: 1 s on 4 vCPUs (AMD EPYC).", "VASP, r²SCAN ground state, 2 runs (12 atoms, spin-polarised): 39 s (2×2×2 k-mesh) and 16 min (12×12×12 k-mesh) on 16 vCPUs.", "VASP, RPA@r²SCAN total energy with its ground state (12 atoms, 2×2×2 k-mesh, 460 eV cutoff, all bands, 307 eV response cutoff, spin-polarised): 49 min on 32 vCPUs (AMD EPYC).", "VASP, RPA@r²SCAN total energy at reduced cutoffs with its ground state (12 atoms, 2×2×2 k-mesh, 380 eV cutoff, bands to 220 eV, 150 eV response cutoff, spin-polarised): 14 min on 16 vCPUs (AMD EPYC).", "VASP, RPA@r²SCAN total energy at reduced cutoffs with its ground state, 2 runs (12 atoms, 380 eV cutoff, bands to 220 eV, 150 eV response cutoff, spin-polarised): 15 min (3×3×3 k-mesh) and 2.7 h (4×4×4 k-mesh) on 32 vCPUs.", "Together these used 127 vCPU-hours."]}}